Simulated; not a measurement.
{"formula": "Ba2In4GaGe3", "space_group": "P-4m2", "property": "orbital make-up of the electronic states", "method": {"name": "r²SCAN, with Löwdin's projections of the states", "program": "our DFT code", "known_error": "In our tests on 61 crystals, our DFT code and VASP agreed within 0.05 eV on a centre and 1 point on a share nine times in ten, but another choice of orbitals often changes a share by 10 to 60% of itself, and typically moves a centre by 0.1 eV, or by 0.3 for an early metal's d and 0.7 for a metal's p."}, "notes": ["Our DFT code projects the states on free atoms' orbitals, made orthogonal by Löwdin's method, and our own script averages over energy, so counts and shares are approximate.", "A shell's centre is the mean energy of the middle 80% of its filled states, over all its element's atoms, and its marks are the means around their 10% and 90% points. Its count includes its share of the bonds, so a formally empty shell has one too.", "Energies are from the Fermi level, and states are counted down to −17 eV. A shell may have gaps between its marks, so its centre is a mean and needn't be a level. Weight in a distant band can pull a mark far out, and the centre too.", "Densities of states are of both spins, and are converged to about 5%, except beside narrow peaks and in dips. Those at the Fermi level are averaged over about 0.1 eV, so beside a steep edge they take in its tail.", "The rest of the states lies in shells that aren't named, such as most elements' outer s, or in no orbital, as between the atoms. Most metals' empty p shells aren't projected on, so their neighbours' counts and shares take in part of that weight.", "The empty d shell of Ba is projected on for the shares, and not for the counts.", "The d shell of Ba is wide enough to take in part of the neighbours' states, so its weight at the Fermi level can be too high.", "These states are calculated without spin–orbit coupling, which would split Ba 5p and In 5p."], "values": {"filled_shells": {"Ba 5p": {"electrons_per_atom": 5.9, "centre_eV": -14.43, "lower_mark_eV": -14.5, "upper_mark_eV": -14.0}, "In 5s": {"electrons_per_atom": 1.2, "centre_eV": -5.8, "lower_mark_eV": -9.9, "upper_mark_eV": -1.7}, "In 5p": {"electrons_per_atom": 2.0, "centre_eV": -3.89, "lower_mark_eV": -9.9, "upper_mark_eV": -0.9}, "Ga 4s": {"electrons_per_atom": 1.3, "centre_eV": -5.96, "lower_mark_eV": -8.7, "upper_mark_eV": -1.8}, "Ga 4p": {"electrons_per_atom": 2.3, "centre_eV": -2.79, "lower_mark_eV": -8.5, "upper_mark_eV": -0.6}, "Ge 4s": {"electrons_per_atom": 1.4, "centre_eV": -8.54, "lower_mark_eV": -10.4, "upper_mark_eV": -3.5}, "Ge 4p": {"electrons_per_atom": 3.0, "centre_eV": -3.07, "lower_mark_eV": -6.6, "upper_mark_eV": -1.0}}, "states_at_the_fermi_level_per_eV_per_atom": 0.26, "mean_states_per_eV_per_atom_in_ranges_from_the_fermi_level": {"−1.5 to 0 eV": 0.34, "−0.3 to 0 eV": 0.27, "0 to 0.3 eV": 0.34, "0 to 1.5 eV": 0.47}, "shares_at_the_fermi_level_percent": {"In 5p": 27, "Ge 4p": 20, "Ba 5d": 18, "In 5s": 12, "Ga 4p": 10, "Ge 4s": 6, "Ga 4s": 3, "the rest": 4}, "states_at_the_fermi_level_per_eV_per_atom_of_its_element": {"Ba 5d": 0.23, "In 5s": 0.077, "In 5p": 0.17, "Ga 4s": 0.077, "Ga 4p": 0.27, "Ge 4s": 0.055, "Ge 4p": 0.17}}, "structure": {"cell": {"a": 5.04, "c": 10.654}, "sites": [["Ba", "2g", 0, 0.5, 0.2623], ["In", "1a", 0, 0, 0], ["In", "1b", 0.5, 0.5, 0], ["In", "2g", 0, 0.5, 0.62], ["Ga", "1c", 0.5, 0.5, 0.5], ["Ge", "1d", 0, 0, 0.5], ["Ge", "2g", 0, 0.5, 0.8761]], "relaxed_in": "r²SCAN", "starting_structure": "a calculated one from the Alexandria database"}, "ground_state": {"method": "r²SCAN", "program": "our DFT code", "energy_above_hull_meV_per_atom": 67, "magnetic_order": "none"}, "notes_on_the_results": {"notes": ["Within 1.5 eV of the Fermi level the density of states, per eV and atom and averaged over about 0.1 eV, is highest (0.65) at +0.85 eV. Within 1.5 eV of the Fermi level it is lowest (0.24) at −1.00 eV."]}, "run_times": {"this_property": ["Our DFT code, r²SCAN single point with density of states, 2 runs (10 atoms, 196 k-points, 1,183-point k-mesh for the density of states): 35 to 48 s each on 16 vCPUs (AMD EPYC).", "Of these, the runs added for the analysis of the shells (methods run: r²SCAN) used 13 vCPU-minutes.", "Of these, the runs added for the analysis of the Fermi level (methods run: r²SCAN) used 9.3 vCPU-minutes.", "A calculation may also rest on runs that weren't added for it."]}}